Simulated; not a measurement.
{"formula": "Y2Ni6SiB", "space_group": "R-3m", "property": "plasma frequency and Fermi velocity", "method": {"name": "r²SCAN", "program": "The DFT code and BoltzTraP2 26.3.1", "known_error": "In our tests on 28 metals, its plasma frequencies missed the measured ones by 13% in the median and were mostly too high, most of all in the magnets Fe and FeSn, at 1.7 and 2.6 times the measured."}, "notes": ["BoltzTraP2 interpolated the bands from 1144 irreducible k-points. The sums over the Fermi surface are at 300 K, without spin–orbit coupling. The plasma frequency is Drude's, unscreened. All electrons are taken to have one mean free path λ, which isn't calculated. Correlations that make electrons heavier are left out."], "structure": {"cell": {"a": 5.334, "c": 16.79}, "sites": [["Y", "6c", 0, 0, 0.2797], ["Ni", "18h", 0.1537, 0.8463, 0.1089], ["Si", "3a", 0, 0, 0], ["B", "3b", 0, 0, 0.5]], "relaxed_in": "r²SCAN", "starting_structure": "a calculated one from the Alexandria database"}, "values": {"plasma_frequency_eV": 2.52, "rms_fermi_velocity_1e5_m_per_s": 2.09, "resistivity_times_mean_free_path_1e-16_ohm_m2": 18.4, "lowest_plasma_frequency_eV": 2.41, "highest_plasma_frequency_eV": 2.57, "resistivity_times_mean_free_path_along_best_axis_1e-16_ohm_m2": 16.9, "resistivity_times_mean_free_path_along_worst_axis_1e-16_ohm_m2": 22.5}, "ground_state": {"method": "r²SCAN", "program": "dft", "energy_above_hull_meV_per_atom": 55, "magnetic_order": "none"}, "notes_on_the_results": {"notes": ["The plasma frequency is 2.57 eV in the ab plane and 2.41 along c, with a root mean square of 2.52. On their own k-mesh, these sums have 0.77 states per eV and atom at the Fermi level.", "The resistivity times λ is 16.9 × 10⁻¹⁶ Ω m² in the ab plane and 22.5 along c, with a harmonic mean of 18.4."]}, "run_times": {"this_property": ["r²SCAN single point with band energies (10 atoms, 432 k-points, bands at 72 k-points): 19 s on 4 vCPUs (AMD EPYC).", "r²SCAN single point with band energies, 7 runs (10 atoms, 432 k-points): from 10 s (bands at 165 k-points) to 19 s (bands at 320 k-points) on 16 vCPUs (AMD EPYC), summing to 1.7 min.", "BoltzTraP2, band interpolation and Boltzmann transport, 4 runs (10 atoms, 6 bands): from 3 s (72 irreducible k-points) to 8 s (1,144 irreducible k-points) on 4 vCPUs (AMD EPYC), summing to 18 s.", "Together these used 30 vCPU-minutes."]}}